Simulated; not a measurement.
{"formula": "LaBiOS2", "space_group": "P4/nmm", "property": "point defect", "of": {"defect": "O vacancy"}, "method": {"name": "DD-RSH-CAM supercell at one k-point, with the atoms held where r²SCAN+rVV10 left them after a search in PBEsol, and corrected for its size", "program": "VASP 6.6.1, with our DFT code for the band gap and the permittivities, and pydefect 0.10.1 for the correction", "known_error": "Seven anion vacancies' levels were 0.2 eV from measured ones on average."}, "notes": ["Charges from +2 to 0 were calculated, in a supercell of 80 atoms whose images lie 11.4 Å apart. There, at one mean-value k-point, away from Γ, VASP relaxed five defect structures with PBEsol, and then, with r²SCAN+rVV10, the best at each charge that the defect held. A relaxation stops, often at its first step in the second functional, once it is predicted to gain under 4 meV more in the first or 8 meV in the second, and that gain is counted. One that runs out of steps may have up to 50 meV left. The size correction (after Kumagai and Oba) uses a static permittivity taken as 20 to over 200 by axis. In our DFT code's perturbation theory with r²SCAN a polar vibration is imaginary, at 80i cm⁻¹, so the crystal has no static permittivity of its own, and that vibration is taken as real and very soft.", "The remaining notes are on the crystal's structure and ground state.", "The ground state's two gaps alone don't show whether spin–orbit coupling has inverted the bands.", "Without spin–orbit coupling, the gap in r²SCAN+rVV10 of a compound of Pb, Bi or Po can be far wider than the real one, as it is in PbTe and Bi₂Te₃.", "With spin–orbit coupling a gap in r²SCAN+rVV10 is usually too narrow, unless the bands are inverted, so it needn't be nearer the real one than the gap without."], "caution": "Some of these results are doubtful; see the notes after them.", "values": {"host_band_gap_eV": 1.15, "stable_charges": [2, 1, 0], "further_charges_may_be_stable": true, "transition_levels": [{"charges": "+2/+1", "above_valence_band_eV": 1.15, "below_conduction_band_eV": 0.0, "kind": "shallow donor"}, {"charges": "+1/0", "above_valence_band_eV": 1.15, "below_conduction_band_eV": 0.0, "kind": "shallow donor"}]}, "structure": {"origin_choice": 2, "cell": {"a": 4.031, "c": 13.976}, "sites": [["La", "2c", 0.25, 0.25, 0.0895], ["Bi", "2c", 0.25, 0.25, 0.6303], ["O", "2a", 0.75, 0.25, 0], ["S", "2c", 0.25, 0.25, 0.3902], ["S", "2c", 0.25, 0.25, 0.8084]], "relaxed_in": "r²SCAN+rVV10", "starting_structure": "a calculated one from the Materials Project"}, "ground_state": {"method": "r²SCAN+rVV10", "program": "our DFT code", "energy_above_hull_meV_per_atom": 0, "magnetic_order": "none"}, "notes_on_the_results": {"notes": ["The perfect crystal gains by a distortion that a defect or a carrier set off in another calculation, so it is probably unstable at 0 K, and these numbers are for the undistorted form.", "VASP then ran DD-RSH-CAM on two of the defect's structures and on the perfect cell, with the atoms held. Those are the states that were stable in r²SCAN or might become so, and the hybrid hasn't tested any other charge. The valence-band top is the perfect cell's highest level, moved by r²SCAN's step from its k-point to the true top, and the gap of 1.1 eV is DD-RSH-CAM's by our DFT code. These values leave out spin–orbit coupling, which narrows the ground state's gap by 0.54 eV. DD-RSH-CAM's share of exact exchange falls from 100% at short range to 9% at long range, which is the inverse of the crystal's electronic permittivity, and is half way between at 0.4 Å.", "As the Fermi level rises through the gap, the defect's charge goes from +2 to +1, then 0. (+2/+1) is shallow: no deeper state of its electron was found, and a hydrogen-like model with a calculated band mass of 0.25 free-electron masses binds it by under 0.01 eV. (+1/0) is shallow: no deeper state of its electron was found, and a hydrogen-like model with a calculated band mass of 0.25 free-electron masses binds it by under 0.01 eV. No negative state was found to be stable in the gap.", "Counting from the valence-band top, the study from r²SCAN+rVV10's energies, in HSE06's gap of 1.2 eV, has (+2/+1) shallow, under 0.01 eV from the conduction-band bottom by a hydrogen-like model; (+1/0) shallow, under 0.01 eV from the conduction-band bottom by a hydrogen-like model.", "At a charge of +2, its 4 nearest La (at first 2.37 Å away) move about 0.25 Å outwards, and its 4 nearest O (at first 2.85 Å away) move about 0.2 Å inwards.", "In DD-RSH-CAM some of the charge is in a band at a charge of +1, so that state is left out.", "No run was made at a negative charge, since the search stops where PBEsol shows no level of the defect's own for more electrons, so such a state isn't ruled out.", "These further numbers aren't settled. A state at a charge of +1 isn't counted, since some of the charge is in a band. If it is counted, then by DD-RSH-CAM's own states, at +2 and +1, (+2/+1) lies 0.48 eV inside the conduction band. The energy of so spread an electron depends on the cell. At its one k-point, the perfect crystal's lowest empty level lies 0.88 eV above the conduction-band bottom, and the electron gains up to 0.13 eV by exchange with itself.", "A shallow level's depth isn't the hybrid's own, since the model takes its mass and permittivity from the study in r²SCAN. In our tests on nine oxides of Zn, Cd or main-group metals, DD-RSH-CAM's gap was always wider than the measured one, by 0.7 eV on average. So this gap may be too wide, and levels may lie nearer one edge or both than is given.", "The remaining notes are on the crystal's structure and ground state.", "Learned potentials relaxed some other structures of this formula and put them higher, and DFT didn't calculate them, so one may still be lower."]}, "run_times": {"this_property": ["Our DFT code, r²SCAN DFPT permittivity and Born charges with their ground state (10 atoms, 128 k-points, 1,024-point k-mesh for the density and further k-points of its own for the field's response): 32 s on 16 vCPUs (AMD EPYC).", "Our DFT code, RPA@r²SCAN dielectric matrix at one q-point with its ground state (10 atoms, 4 k-points, 947 empty bands, 150 eV screening cutoff): 21 s on 16 vCPUs (AMD EPYC).", "Our DFT code, DD-RSH-CAM single point (10 atoms, 98 k-points): 97 s on 16 vCPUs (AMD EPYC).", "Our DFT code, DD-RSH-CAM's screened stand-in single point with band energies (10 atoms, 98 k-points, bands at 1 k-point): 73 s on 16 vCPUs (AMD EPYC).", "Our DFT code, r²SCAN single point, 2 runs (10 atoms): 9 s (36 k-points) and 12 s (243 k-points) on 4 vCPUs (AMD EPYC).", "Our DFT code, r²SCAN single point with band energies, 6 runs (10 atoms): from 8 s (36 k-points, bands at 7 k-points) to 15 s (36 k-points, bands at 41 k-points) on 4 vCPUs (AMD EPYC), summing to 61 s.", "Our DFT code, HSE06 single point with band energies (10 atoms, 98 k-points, bands at 1 k-point): 63 s on 16 vCPUs (AMD EPYC).", "Our DFT code, r²SCAN DFPT Γ-point phonons, permittivity and Born charges with their ground state (10 atoms, 128 k-points, 1,024-point k-mesh for the density and further k-points of its own for the field's response): 54 s on 16 vCPUs (AMD EPYC).", "pydefect, finite-size charge corrections, 6 runs: 3 to 8 s each on 4 vCPUs, summing to 30 s.", "Its runs, timed or not, include those on the perfect crystal, and the semilocal search for the defect's structures."]}}